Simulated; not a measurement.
{"material": "amorphous SiO₂/largely crystalline HfO₂ with an oxide layer of 75% Ba and 25% Ti", "family": "dipole layers between amorphous silica and largely crystalline hafnia", "design": {"dopant": "Ba", "codopant": "Ti", "share": 25}, "added_cations_1e14_per_cm2": {"Ba": 5.44, "Ti": 1.81}, "method": "Learned potentials made this structure. NEP89 quenched the two films, and PET-MAD relaxed them, and then, with every mass set to 25 u, melted the middle of the stack at 5000 K, held it at 3200 K for 4.5 ps, cooled it to 1400 K in 9 ps and then to 100 K, and relaxed it. r²SCAN at 500 eV (PAW, Γ point, dipole correction) then relaxed it for up to 12 steps, towards 0.12 eV/Å. Atoms tagged 0 stayed where the potentials put them, and those tagged 2 moved as one body. The undoped stacks' and crystalline oxides' values were calculated beforehand in the DFT code, with the same PAW files. A threshold shift is the vacuum step of a blank, which is the same stack with a layer of HfO₂, less this stack's.", "check_against_measurements": "This method missed its check: for six elements, differences between mean shifts were 0.32 V off, where 0.25 was allowed and predicting no change gives 0.44. That supports a large change's direction, and not its size. The other quantities are unchecked. No measured shift was compared for Ba. Measured with Ti alone, in other stacks: about +0.25 V for 1 nm of its oxide (Maeng et al., Applied Physics Letters 96, 082905, 2010).", "limits": "There is no silicon channel, gate metal or fixed charge, and the layer was put at the interface by hand. The potentials have no explicit long-range electrostatics. PET-MAD's energies favour large dipoles more than r²SCAN's do, so it probably exaggerates differences between layers. The slab's free faces can set its gap. The melt's height is fixed by an assumed volume for each oxide, which the added thickness mostly repeats.", "note": "This is one small glass. Its step scatters from glass to glass by 0.6 to 1.2 V, depending on the layer, so only the mean of many is a prediction. A state's shares are as the DFT code divides it among the atoms, and another division would give other shares.", "zero_of_the_shifts": "The blank only adds HfO₂ to HfO₂, which should shift nothing, yet its vacuum step lies 0.26 ± 0.05 V from that of the stack with no layer, for an unknown cause. So the zero of these shifts is unsure by about that much, and those from the blank were mostly more negative than the measured ones.", "threshold_shift_of_all_cells_V": {"mean": -1.033, "standard_error": 0.081, "cells": 127, "mean_from_the_stack_with_no_layer": -0.768}, "r2SCAN": {"vacuum_step_hafnia_less_silica_eV": -1.046, "slab_gap_eV": 3.093, "highest_filled_state_shares": {"O": 0.94, "Si": 0.0, "Hf": 0.02, "Ti": 0.0, "Ba": 0.03}, "lowest_empty_state_shares": {"O": 0.19, "Si": 0.02, "Hf": 0.0, "Ti": 0.78, "Ba": 0.01}, "threshold_shift_V": -0.629, "largest_force_left_eV_per_angstrom": 0.074, "dopants": {"Ba": {"effective_coordination_number": 5.96, "oxygen_bond_angstrom": 2.72, "share_of_its_oxygens_on_Si": 0.56, "share_of_its_oxygens_on_Hf": 0.52}, "Ti": {"effective_coordination_number": 4.23, "oxygen_bond_angstrom": 1.868, "share_of_its_oxygens_on_Si": 0.78, "share_of_its_oxygens_on_Hf": 0.22}}, "Si_O_Si_bridges": 41, "oxygens_on_one_Si": 14, "O_O_bonds": 0}, "structure_from_the_learned_potentials": {"cell_angstrom": [10.5, 10.5, 30.0], "elements": "O O O Si O O O Si Si Si O O O O Si O O O O O O O O O O Si Si O O O Si Si O Si O O Si O O O Si Si Si O Si O O Si O O O O O O O O Si O Si O O Si Si O Si O Si Si O Si O O O Hf O O Hf O O Hf O O O Hf O O Hf Hf Hf O O Hf Hf O O O Hf Hf O O O O O O O Hf O Hf Hf Hf O O O O O O O Hf O O Hf O O Hf O Hf O O O Hf Hf O Hf O O O O O O O O Hf Hf O O Ti O Ba O O O Ba O O Ti O Ba Ba O Ba Ba O", "tags": "100111011010110110000010100110101110001000001010011100100010110000110111221221111112122221112211212222122111121212221111221121111111212112222121111111111111111111", "positions_angstrom": [[7.345, 9.45, 12.764], [8.244, 7.063, 5.477], [1.873, 1.411, 7.296], [5.115, 1.038, 15.678], [0.908, 6.171, 12.729], [2.338, 6.057, 10.412], [1.326, 9.439, 7.565], [7.144, 6.22, 11.214], [0.147, 3.08, 9.73], [7.905, 9.722, 8.772], [1.041, 2.92, 16.464], [9.821, 8.393, 6.755], [6.237, 7.569, 11.202], [3.811, 2.042, 15.808], [4.308, 3.884, 6.685], [0.446, 9.925, 11.635], [4.109, 3.825, 10.906], [9.495, 9.501, 9.102], [7.973, 9.884, 5.562], [5.726, 4.216, 5.962], [7.394, 2.097, 5.829], [3.8, 10.243, 7.79], [0.329, 8.502, 15.913], [7.485, 3.846, 7.878], [7.367, 5.784, 9.679], [7.238, 3.66, 6.266], [0.405, 1.994, 7.045], [1.778, 3.4, 9.597], [4.811, 3.639, 13.452], [1.698, 5.361, 8.032], [4.227, 10.054, 13.188], [2.68, 9.256, 8.413], [6.273, 2.027, 16.318], [1.97, 9.665, 11.49], [9.112, 1.508, 13.37], [7.784, 0.582, 7.891], [1.443, 4.853, 6.501], [3.001, 4.612, 5.991], [5.12, 0.739, 14.008], [8.394, 4.509, 5.487], [8.338, 4.94, 8.736], [3.43, 1.327, 7.686], [1.965, 6.646, 8.971], [0.536, 7.417, 9.028], [6.474, 9.14, 11.481], [4.382, 4.26, 8.289], [9.543, 4.29, 9.661], [0.031, 8.687, 8.158], [7.431, 8.528, 7.734], [2.496, 9.745, 9.946], [2.811, 0.113, 12.584], [5.07, 9.912, 11.767], [0.649, 3.451, 6.409], [0.347, 5.81, 5.698], [7.061, 9.875, 10.132], [4.195, 2.248, 6.598], [9.213, 5.822, 6.013], [9.158, 5.789, 7.64], [4.619, 4.653, 12.2], [9.852, 1.128, 6.165], [3.607, 5.857, 12.608], [10.072, 2.669, 12.826], [8.248, 0.815, 6.338], [3.086, 7.684, 8.352], [8.273, 8.459, 6.318], [10.147, 2.132, 8.441], [2.271, 6.572, 11.954], [3.442, 3.451, 9.479], [3.798, 1.894, 9.158], [1.141, 3.813, 15.126], [0.898, 2.839, 13.804], [6.158, 5.115, 11.923], [9.192, 0.955, 22.247], [5.269, 9.792, 22.948], [5.103, 5.173, 15.94], [3.995, 2.649, 24.146], [5.468, 6.113, 22.635], [9.868, 7.206, 18.429], [9.53, 7.836, 21.896], [3.896, 4.18, 20.014], [2.593, 4.556, 15.067], [7.871, 2.71, 19.094], [9.983, 1.323, 17.817], [2.888, 7.675, 23.892], [7.635, 5.508, 19.468], [1.1, 4.325, 22.453], [5.362, 2.579, 22.605], [7.822, 0.913, 23.784], [0.431, 6.322, 22.435], [8.938, 6.945, 14.525], [4.607, 0.774, 18.442], [9.001, 0.875, 19.39], [2.648, 4.328, 23.755], [3.449, 9.63, 24.341], [8.966, 3.736, 22.004], [7.205, 6.954, 21.6], [0.03, 2.524, 22.712], [3.281, 0.598, 19.999], [6.067, 8.061, 23.437], [6.917, 5.9, 24.133], [3.854, 4.232, 22.11], [6.382, 4.298, 22.228], [10.313, 2.335, 20.303], [8.782, 9.434, 23.746], [1.194, 8.27, 22.983], [0.951, 6.022, 19.097], [1.98, 0.841, 18.483], [5.839, 9.384, 18.101], [8.931, 4.126, 20.034], [8.043, 7.534, 23.307], [2.543, 2.526, 20.249], [9.191, 2.582, 24.265], [5.029, 7.576, 17.388], [1.517, 2.658, 24.318], [1.618, 6.084, 24.196], [1.172, 0.666, 22.777], [4.738, 9.287, 19.902], [8.542, 7.376, 20.056], [0.009, 4.974, 15.109], [4.653, 6.103, 20.171], [10.279, 9.763, 22.184], [3.922, 7.702, 22.234], [2.218, 9.51, 20.598], [5.983, 2.166, 18.573], [6.206, 10.47, 24.523], [6.152, 6.041, 18.08], [7.031, 7.914, 18.921], [5.27, 4.102, 18.407], [9.479, 9.623, 20.262], [3.301, 7.842, 20.152], [1.13, 2.663, 18.682], [7.649, 5.993, 16.78], [7.954, 4.226, 23.631], [2.302, 4.499, 18.726], [6.485, 0.851, 22.219], [1.855, 6.481, 20.864], [9.972, 5.813, 20.615], [6.716, 2.665, 24.114], [9.347, 5.958, 23.643], [3.872, 0.853, 22.27], [4.073, 5.941, 24.154], [9.143, 7.588, 16.538], [2.747, 1.049, 23.916], [5.15, 2.503, 20.436], [5.098, 10.065, 16.291], [4.265, 3.824, 15.241], [9.156, 4.025, 13.003], [2.748, 7.177, 15.883], [8.509, 6.413, 12.017], [7.161, 0.346, 18.736], [2.304, 7.355, 18.442], [9.678, 9.44, 13.57], [10.461, 2.482, 11.237], [2.419, 8.15, 11.975], [9.706, 5.78, 13.382], [7.752, 8.899, 16.478], [6.836, 1.79, 12.272], [6.26, 7.605, 14.783], [10.237, 4.321, 18.49], [1.517, 0.326, 16.151], [8.672, 3.44, 16.374], [4.043, 8.783, 14.114]]}, "structure_after_r2SCAN": {"cell_angstrom": [10.5, 10.5, 30.0], "elements": "O O O Si O O O Si Si Si O O O O Si O O O O O O O O O O Si Si O O O Si Si O Si O O Si O O O Si Si Si O Si O O Si O O O O O O O O Si O Si O O Si Si O Si O Si Si O Si O O O Hf O O Hf O O Hf O O O Hf O O Hf Hf Hf O O Hf Hf O O O Hf Hf O O O O O O O Hf O Hf Hf Hf O O O O O O O Hf O O Hf O O Hf O Hf O O O Hf Hf O Hf O O O O O O O O Hf Hf O O Ti O Ba O O O Ba O O Ti O Ba Ba O Ba Ba O", "tags": "100111011010110110000010100110101110001000001010011100100010110000110111221221111112122221112211212222122111121212221111221121111111212112222121111111111111111111", "positions_angstrom": [[7.283, 9.679, 12.702], [8.244, 7.063, 5.477], [1.873, 1.411, 7.296], [5.086, 0.99, 15.439], [1.003, 6.114, 12.702], [2.383, 6.036, 10.387], [1.326, 9.439, 7.565], [7.231, 6.173, 11.203], [0.151, 3.067, 9.726], [7.905, 9.722, 8.772], [1.041, 2.762, 16.287], [9.821, 8.393, 6.755], [6.414, 7.562, 11.326], [3.708, 1.829, 15.673], [4.308, 3.884, 6.685], [0.374, 9.837, 11.55], [4.122, 3.832, 10.914], [9.495, 9.501, 9.102], [7.973, 9.884, 5.562], [5.726, 4.216, 5.962], [7.394, 2.097, 5.829], [3.8, 10.243, 7.79], [0.368, 8.275, 15.664], [7.485, 3.846, 7.878], [7.336, 5.79, 9.638], [7.238, 3.66, 6.266], [0.405, 1.994, 7.045], [1.778, 3.402, 9.61], [4.9, 3.62, 13.452], [1.698, 5.361, 8.032], [4.117, 10.045, 13.085], [2.68, 9.256, 8.413], [6.109, 2.228, 15.912], [1.909, 9.639, 11.437], [9.349, 1.396, 13.493], [7.784, 0.582, 7.891], [1.443, 4.853, 6.501], [3.001, 4.612, 5.991], [5.06, 0.74, 13.779], [8.394, 4.509, 5.487], [8.338, 4.94, 8.736], [3.43, 1.327, 7.686], [1.965, 6.646, 8.971], [0.536, 7.417, 9.028], [6.441, 9.169, 11.459], [4.382, 4.26, 8.289], [9.529, 4.269, 9.66], [0.031, 8.687, 8.158], [7.431, 8.528, 7.734], [2.47, 9.761, 9.921], [2.721, 0.137, 12.484], [4.929, 9.678, 11.699], [0.649, 3.451, 6.409], [0.347, 5.81, 5.698], [6.999, 9.859, 10.084], [4.195, 2.248, 6.598], [9.213, 5.822, 6.013], [9.158, 5.789, 7.64], [4.68, 4.634, 12.208], [9.852, 1.128, 6.165], [3.693, 5.879, 12.591], [10.198, 2.576, 12.821], [8.248, 0.815, 6.338], [3.086, 7.684, 8.352], [8.273, 8.459, 6.318], [10.147, 2.132, 8.441], [2.339, 6.559, 11.922], [3.45, 3.451, 9.491], [3.798, 1.894, 9.158], [1.3, 3.729, 15.032], [1.094, 2.874, 13.627], [6.222, 5.09, 11.912], [9.154, 0.776, 22.003], [5.23, 9.613, 22.704], [5.218, 5.158, 15.86], [3.956, 2.47, 23.901], [5.429, 5.933, 22.391], [9.876, 7.06, 18.252], [9.488, 7.661, 21.647], [3.856, 4.028, 19.772], [2.782, 4.378, 15.103], [7.859, 2.576, 18.79], [9.967, 1.157, 17.575], [2.85, 7.496, 23.648], [7.602, 5.346, 19.219], [1.062, 4.146, 22.208], [5.323, 2.4, 22.361], [7.784, 0.733, 23.539], [0.392, 6.142, 22.191], [8.895, 6.761, 14.358], [4.597, 0.609, 18.191], [8.996, 0.723, 19.146], [2.61, 4.149, 23.511], [3.41, 9.45, 24.096], [8.916, 3.546, 21.758], [7.165, 6.759, 21.363], [-0.009, 2.344, 22.468], [3.241, 0.405, 19.75], [6.029, 7.881, 23.193], [6.878, 5.721, 23.888], [3.816, 4.053, 21.866], [6.344, 4.119, 21.984], [10.283, 2.171, 20.067], [8.744, 9.254, 23.502], [1.155, 8.091, 22.738], [0.937, 5.846, 18.88], [1.965, 0.66, 18.231], [5.828, 9.279, 17.933], [8.895, 3.966, 19.793], [8.005, 7.355, 23.063], [2.536, 2.343, 20.009], [9.152, 2.403, 24.021], [5.026, 7.532, 17.146], [1.479, 2.479, 24.073], [1.58, 5.904, 23.952], [1.134, 0.487, 22.533], [4.702, 9.154, 19.727], [8.506, 7.196, 19.829], [0.198, 4.933, 15.032], [4.637, 5.942, 19.897], [10.241, 9.583, 21.94], [3.883, 7.523, 21.99], [2.171, 9.326, 20.341], [5.949, 2.033, 18.393], [6.167, 10.29, 24.279], [6.112, 5.926, 17.836], [6.997, 7.793, 18.727], [5.194, 3.934, 18.149], [9.462, 9.477, 20.022], [3.274, 7.671, 19.923], [1.125, 2.484, 18.454], [7.669, 5.893, 16.601], [7.916, 4.047, 23.386], [2.281, 4.321, 18.496], [6.447, 0.672, 21.974], [1.85, 6.292, 20.637], [9.944, 5.624, 20.39], [6.677, 2.486, 23.869], [9.308, 5.779, 23.399], [3.833, 0.674, 22.025], [4.035, 5.761, 23.91], [9.19, 7.404, 16.359], [2.709, 0.869, 23.672], [5.148, 2.351, 20.198], [5.495, 10.079, 16.048], [4.501, 3.674, 15.297], [9.19, 3.874, 13.042], [2.675, 7.006, 15.645], [8.676, 6.245, 11.863], [7.141, 0.236, 18.526], [2.288, 7.162, 18.218], [9.619, 9.275, 13.473], [10.438, 2.414, 11.204], [2.427, 8.144, 11.928], [9.788, 5.648, 13.31], [7.906, 8.786, 16.261], [7.007, 1.858, 12.408], [6.212, 7.687, 14.676], [10.219, 4.156, 18.265], [1.495, 0.187, 15.863], [8.744, 3.325, 16.165], [3.867, 8.906, 14.166]]}, "run_times": ["melt and quench of 2 cells with the learned potential PET-MAD, 64 runs (162 atoms): 2,388 to 5,431 s each on 4 vCPUs (AMD EPYC, Intel Xeon).", "r²SCAN relaxation, 127 runs (162 atoms): 102 to 823 s each on 16 vCPUs (AMD EPYC, Intel Xeon).", "HSE06 single point, 4 runs (162 atoms): 502 to 1,070 s each on 16 vCPUs (AMD EPYC, Intel Xeon)."]}